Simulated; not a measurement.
{"formula": "CaSb4Te7", "space_group": "P-3m1", "property": "lattice thermal conductivity", "of": {"temperature_K": 600}, "method": {"name": "the phonons' Boltzmann equation with three-phonon, four-phonon and isotope scattering, and wave-like tunnelling between branches, on forces from r²SCAN+rVV10", "program": "The DFT code, phono3py 4.13 and FourPhonon 1.3, with our own scripts for the force constants", "known_error": "Our test against measurement left out runs that failed such a check."}, "notes": ["The crystal is taken as perfectly ordered, and any mixing of its elements on one kind of site, as in a solid solution, would usually lower the conductivity, and greatly if their masses differ widely.", "An element's sites are numbered in the order in which the structure lists them.", "Wavevectors q are in the reciprocal axes of the conventional cell.", "The values leave out spin–orbit coupling.", "The remaining notes are on the crystal's structure and ground state.", "Without spin–orbit coupling, a narrow gap in r²SCAN+rVV10 of a compound of Sb, Te, Hg or Tl can be too wide as well as too narrow.", "With spin–orbit coupling a gap in r²SCAN+rVV10 is usually too narrow, so it needn't be nearer the real one than the gap without."], "caution": "Some of these results are doubtful; see the notes after them.", "values": {"conductivity_W_per_m_K": null}, "structure": {"cell": {"a": 4.317, "c": 24.433}, "sites": [["Ca", "1a", 0, 0, 0], ["Sb", "2d", "1/3", "2/3", 0.1604], ["Sb", "2d", "1/3", "2/3", 0.4197], ["Te", "1b", 0, 0, 0.5], ["Te", "2c", 0, 0, 0.2282], ["Te", "2d", "1/3", "2/3", 0.6491], ["Te", "2d", "1/3", "2/3", 0.9218]], "relaxed_in": "r²SCAN+rVV10", "starting_structure": "a calculated one, made by putting other elements into a structure from the Materials Project or the Crystallography Open Database and relaxing it with the learned potential PET-OMat"}, "ground_state": {"method": "r²SCAN+rVV10", "program": "dft", "energy_above_hull_meV_per_atom": 21, "magnetic_order": "none"}, "notes_on_the_results": {"notes": ["The conductivity isn't settled, since much of the heat would pass by tunnelling between modes, which this method overestimates in a crystal of weakly bound layers, chains or molecules.", "The solution itself came to 0.78 W/(m K), as a mean over directions. That and the figures below may be far off, and count as no values. The force constants were fitted to the forces in 90 randomly displaced supercells, with Born charges found by perturbation theory with r²SCAN.", "By direction, the solution came to 1.01 W/(m K) in the plane of a and b, and 0.32 along c. The lowest isn't settled, since much of it is tunnelling between modes, which this method overestimates across weakly bound layers or chains.", "The heat capacity is 1.25 MJ/(m³ K). In displacements as large as classical thermal motion's, the cubic forces are 29% of the harmonic ones. The strongest bonds set that figure, which says little of a loosely held atom. Over all the modes, most of which carry little heat, the phonons' widths are on average 6.0% of their frequencies. Four-phonon collisions make 15% of the scattering of those that carry the heat.", "Half of the heat is carried by phonons below 36 cm⁻¹, and nine tenths below 108, in a spectrum that reaches 228. Half is carried by free paths of over 5.5 nm, in modes that hold 3.0% of the heat capacity. Half is carried by phonons that are faster than 1.3 km/s, and half by those that live longer than 4.6 ps. These medians follow whichever modes still carry the heat, so more scattering can raise them.", "By frequency, in steps of 20 cm⁻¹ from zero, the shares of the heat are 23, 32, 20, 10, 4, 5 and 4%, with 3% above 140. By branch, counted from the lowest at each wavevector, the first 6 carry 13, 14, 11, 11, 10 and 7%, and the other 30 together 33%.", "These are the 8 modes with the largest shares of the heat on this mesh of 675 wavevectors, each with its number of equivalent wavevectors, its frequency, speed and lifetime, and their joint share: branch 2 at q = (1/15, 0, 0), ×6, 12 cm⁻¹, 2.1 km/s, 25 ps, 3.6%; branch 5 at q = (0, 1/15, 1/3), ×6, 21 cm⁻¹, 2.5 km/s, 17 ps, 2.9%; branch 3 at q = (0, 0, 1/3), ×2, 11 cm⁻¹, 2.3 km/s, 56 ps, 2.7%; branch 2 at q = (1/15, 0, 1/3), ×6, 11 cm⁻¹, 1.3 km/s, 48 ps, 2.1%; branch 1 at q = (1/15, 0, 0), ×6, 11 cm⁻¹, 1.9 km/s, 18 ps, 2.0%; branch 4 at q = (1/15, 0, 0), ×6, 20 cm⁻¹, 2.2 km/s, 12 ps, 1.8%; branch 1 at q = (0, 1/15, 1/3), ×6, 13 cm⁻¹, 2.0 km/s, 16 ps, 1.7%; branch 1 at q = (1/15, 0, 1/3), ×6, 11 cm⁻¹, 1.4 km/s, 29 ps, 1.4%. The modes nearest Γ also stand for the longer waves that the mesh misses, so their shares, and those of the lowest frequencies, depend on the mesh. The four-phonon rates are sampled at random, so the lifetime and share of a mode that is scattered mostly that way can be far off.", "It would be 17% higher without four-phonon scattering, the same with one isotope of each element, and 1% lower by relaxation times, which treat every collision as resisting the flow. Tunnelling between modes gives 26% of it, or 0.20 W/(m K), which is left out of the shares of the heat above. Our own correction for the longest sound waves, which phono3py's mesh samples poorly, gives 6% of the conductivity. In grains of 100 nm, whose walls scatter every phonon, it is 0.70 W/(m K), or 90% as much. That includes 0.20 W/(m K) of tunnelling, which was calculated again with the walls' scattering added to the modes' widths. Of the heat in those grains, tunnelling aside, half is carried below 40 cm⁻¹ and nine tenths below 113, and the lowest three branches carry 34%. Tunnelling isn't calculated again for the mean values without four-phonon scattering and with one isotope of each element, but is held at 0.20 W/(m K).", "By the fitted force constants, the lowest optical mode at Γ is 16 cm⁻¹, moving the atoms mostly perpendicular to c, with 52% of its kinetic energy on Te (18% on Te3 and 13% on Te4) and 45% on Sb (30% on Sb2 and 16% on Sb1); and the lowest mode of the waves that double the cell, at A, is 11 cm⁻¹, moving the atoms mostly perpendicular to c, with 62% of its kinetic energy on Te (31% on Te4 and 30% on Te2) and 34% on Sb (33% on Sb1). Under 40 cm⁻¹ the fit can be off by tens of cm⁻¹, and can hide a weak instability. A mode can be low because its atoms are heavy, so these shares needn't show which atom is held most loosely.", "At 600 K its phonons are strongly damped. Heat then also shifts their frequencies, which is left out, and can change the value by a third or more.", "A separate calculation of its harmonic spectrum, by frozen waves, found no imaginary mode at its own wavevectors."]}, "run_times": {"this_property": ["Drawing of randomly displaced supercells: 1 s on 4 vCPUs (Intel Xeon).", "r²SCAN+rVV10 single point, 94 runs: from 16 s (36 atoms, 18 k-points) to 90 s (60 atoms, 32 k-points) on 16 vCPUs, summing to 57 min.", "r²SCAN DFPT permittivity and Born charges with their ground state (12 atoms, 144 k-points, further k-points of its own for the field's response): 5.8 min on 4 vCPUs (Intel Xeon 6975P-C).", "phono3py and FourPhonon, phonon Boltzmann transport with three-phonon scattering and randomly sampled four-phonon processes, after a fit of force constants to given forces (12 atoms, 675 three-phonon q-points): 5.1 min on 16 vCPUs (AMD EPYC).", "Together these used 17 vCPU-hours."]}}